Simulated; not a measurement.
{"formula": "TiCl4", "space_group": "P2_1/c", "property": "relaxed structure and ground state", "method": {"name": "optB88-vdW", "program": "VASP 6.6.1", "in_general": "The crystal is relaxed with density functional theory in VASP, a plane-wave PAW code, using optB88-vdW, a nonlocal van der Waals functional, with spin. DFT starts from a learned potential's guess (PET-MAD or PET-OMat) where that lies near the starting structure, and from the starting structure too where the guess goes far. A few collinear magnetic orders are tried wherever a moment survives, and the relaxation keeps the starting symmetry unless such an order lowers it. All this is at 0 K, for perfectly ordered crystals, without zero-point energy, spin–orbit coupling or a Hubbard U. VASP gives the energies, forces and stresses, and our own optimiser moves the atoms and the cell, with the stress corrected for the finite cutoff."}, "structure": {"cell": {"a": 9.583, "b": 6.423, "c": 9.596, "beta": 102.07}, "sites": [["Ti", "4e", 0.2498, 0.0784, 0.3694], ["Cl", "4e", 0.0668, 0.0769, 0.1904], ["Cl", "4e", 0.1915, 0.5813, 0.0498], ["Cl", "4e", 0.3117, 0.1006, 0.9273], ["Cl", "4e", 0.4267, 0.5844, 0.8055]], "relaxed_in": "optB88-vdW", "starting_structure": "a measured one from the Crystallography Open Database", "before_relaxation": {"space_group": "P2_1/c", "cell": {"a": 9.67, "b": 6.474, "c": 9.682, "beta": 102.17}, "sites": [["Ti", "4e", 0.2491, 0.0767, 0.3667], ["Cl", "4e", 0.0686, 0.0749, 0.1911], ["Cl", "4e", 0.1932, 0.5797, 0.0447], ["Cl", "4e", 0.3102, 0.1077, 0.9235], ["Cl", "4e", 0.4228, 0.5833, 0.8043]]}}, "values": {"volume_Å3_per_atom": 28.88, "density_g_per_cm3": 2.18, "formation_energy_eV_per_atom": -1.828, "band_gap_eV": 3.18, "least_direct_gap_eV": 3.21, "magnetic_order": "none"}, "measured": ["Measured at 150 K: a = 9.670 Å, b = 6.474 Å, c = 9.682 Å and β = 102.17° (Dawson et al., Acta Crystallographica E, 2002; COD 2201249). The relaxed volume is 2.5% smaller. In the measured cell, the relaxed fractional coordinates put every atom within 0.06 Å of its measured place."], "notes_on_the_results": {"notes": ["Relaxed TiCl₄: space group P2_1/c, 20 atoms in the primitive cell, 28.88 Å³ per atom, 2.18 g/cm³", "Neighbours: Ti has 4 Cl (3 at 2.18 and 1 at 2.19 Å) [TiCl₄ tetrahedron]. Cl1 has 1 Ti at 2.18 Å. Cl2 has 1 Ti at 2.18 Å. Cl3 has 1 Ti at 2.18 Å. Cl4 has 1 Ti at 2.19 Å.", "The strongest bonds, judged by their lengths, form separate TiCl₄ groups, and the shortest contact between those is Cl–Cl at 3.66 Å.", "Formation energy: −1.828 eV per atom, from hcp Ti (space group P6_3/mmc) and Cl₂ molecules.", "Magnetism: no moments survive from a start with parallel spins.", "Band gap (optB88-vdW): 3.18 eV, indirect, from a point near k = (0.39, 0, 0.23) to the zone-boundary point k = (0, 0.5, 0.5). The least direct gap is 3.21 eV, at a point near k = (0, 0.43, 0). Here k is in the reciprocal axes of the conventional cell."]}, "run_times": {"this_calculation": ["VASP, optB88-vdW single point (20 atoms, 12 k-points, spin-polarised, light settings): 70 s on 32 vCPUs (Intel Xeon).", "The learned potential PET-OMat, finite-difference Hessian to precondition DFT's relaxation, 2 runs (20 atoms): 11 to 12 s each on 4 vCPUs (AMD EPYC).", "VASP, optB88-vdW relaxation, 2 runs (20 atoms): 5.0 min (36 k-points, 3 steps) and 6.2 min (12 k-points, 7 steps) on 32 vCPUs (Intel Xeon).", "VASP, optB88-vdW single point with band energies (20 atoms, 18 k-points, bands at 155 k-points): 8.5 min on 32 vCPUs (Intel Xeon).", "Together these used 11 vCPU-hours."]}}